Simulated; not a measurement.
{"formula": "BaMg4AuZn2", "space_group": "R-3m", "property": "orbital make-up of the electronic states", "method": {"name": "r²SCAN, with Löwdin's projections of the states", "program": "our DFT code", "known_error": "In our tests on 61 crystals, our DFT code and VASP agreed within 0.05 eV on a centre and 1 point on a share nine times in ten, but another choice of orbitals often changes a share by 10 to 60% of itself, and typically moves a centre by 0.1 eV, or by 0.3 for an early metal's d and 0.7 for a metal's p."}, "notes": ["Our DFT code projects the states on free atoms' orbitals, made orthogonal by Löwdin's method, and our own script averages over energy, so counts and shares are approximate.", "A shell's centre is the mean energy of the middle 80% of its filled states, over all its element's atoms, and its marks are the means around their 10% and 90% points. Its count includes its share of the bonds, so a formally empty shell has one too.", "In our tests against measurement (in arXiv:1505.05245 and arXiv:2007.11150), r²SCAN put the d states of Zn and Cd 1.6 to 3.2 eV too high.", "Energies are from the Fermi level, and states are counted down to −12 eV, or −17 for Ba 5p and Zn 3d. A shell may have gaps between its marks, so its centre is a mean and needn't be a level. Weight in a distant band can pull a mark far out, and the centre too.", "Densities of states are of both spins, and are converged to about 5%, except beside narrow peaks and in dips. Those at the Fermi level are averaged over about 0.1 eV, so beside a steep edge they take in its tail.", "The empty d shell of Ba is projected on for the shares, and not for the counts.", "The d shell of Ba is wide enough to take in part of the neighbours' states, so its weight at the Fermi level can be too high.", "These states are calculated without spin–orbit coupling, which would split Au 5d and Ba 5p."], "caution": "Some of these results are doubtful; see the notes after them.", "values": {"filled_shells": {"Ba 5p": {"electrons_per_atom": 6.0, "centre_eV": -14.05, "lower_mark_eV": -14.2, "upper_mark_eV": -14.0}, "Au 5d": {"electrons_per_atom": 9.8, "centre_eV": -5.19, "lower_mark_eV": -5.6, "upper_mark_eV": -4.5}, "Zn 3d": {"electrons_per_atom": 10.0, "centre_eV": -7.34, "lower_mark_eV": -7.4, "upper_mark_eV": -7.3}}, "states_at_the_fermi_level_per_eV_per_atom": 0.44, "mean_states_per_eV_per_atom_in_ranges_from_the_fermi_level": {"−1.5 to 0 eV": 0.44, "−0.3 to 0 eV": 0.5, "0 to 0.3 eV": 0.4, "0 to 1.5 eV": 0.42}, "shares_at_the_fermi_level_percent": {"Ba 5d": 37, "Au 5d": 1, "the rest": 61}, "states_at_the_fermi_level_per_eV_per_atom_of_its_element": {"Ba 5d": 1.32, "Au 5d": 0.034, "Zn 3d": 0.004}}, "structure": {"cell": {"a": 4.67, "c": 30.712}, "sites": [["Ba", "3a", 0, 0, 0], ["Mg", "6c", 0, 0, 0.1385], ["Mg", "6c", 0, 0, 0.4146], ["Au", "3b", 0, 0, 0.5], ["Zn", "6c", 0, 0, 0.245]], "relaxed_in": "r²SCAN", "starting_structure": "a calculated one from the Alexandria database"}, "ground_state": {"method": "r²SCAN", "program": "our DFT code", "energy_above_hull_meV_per_atom": 107, "magnetic_order": "none"}, "notes_on_the_results": {"notes": ["Within 1.5 eV of the Fermi level the density of states, per eV and atom and averaged over about 0.1 eV, is highest (0.54) at −0.30 eV. Within 1.5 eV of the Fermi level it is lowest (0.35) at +0.45 eV.", "The rest of the states lies in shells that aren't named, such as most elements' outer s, or in no orbital, as between the atoms. At the Fermi level it is so large that the named shells are a poor description. Most metals' empty p shells aren't projected on, so their neighbours' counts and shares take in part of that weight."]}, "run_times": {"this_property": ["Our DFT code, r²SCAN single point with density of states, 2 runs (8 atoms, 9×9×9 k-mesh, 16×16×16 k-mesh for the density of states): 42 to 49 s each on 16 vCPUs (Intel Xeon).", "Of these, the runs added for the analysis of the shells (methods run: r²SCAN) used 13 vCPU-minutes.", "Of these, the runs added for the analysis of the Fermi level (methods run: r²SCAN) used 11 vCPU-minutes.", "A calculation may also rest on runs that weren't added for it."]}}